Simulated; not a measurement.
{"formula": "InPO4", "space_group": "Pnma", "property": "vacancy", "of": {"defect": "In vacancy", "charge": 0}, "method": {"name": "r²SCAN supercell, relaxed in a fixed cell", "program": "dft", "known_error": "In 25 pure metals the vacancy's energy was 0.3 eV from the measured one on average and up to 1.1 eV off, and five vacancies other than O's in compounds with a gap were 0.2 to 1.1 eV too low; no alloy or metallic compound was checked, and of magnetic compounds only two oxides, whose O vacancies were 0.3 and 0.9 eV too high."}, "notes": ["Only the neutral defect was calculated, though in a crystal with a gap a charged one may cost less.", "The remaining notes are on the crystal's structure and ground state.", "A real form can lie above another if it is made at high pressure or temperature. DFT can also misrank two forms, as r²SCAN puts rutile above anatase, and hcp Co above bcc.", "The gap in r²SCAN is typically 20 to 30% too narrow, by our tests."], "structure": {"cell": {"a": 8.926, "b": 6.923, "c": 4.829}, "sites": [["In", "4a", 0, 0, 0], ["P", "4c", 0.1774, 0.25, 0.4822], ["O", "4c", 0.1219, 0.25, 0.7877], ["O", "4c", 0.3527, 0.25, 0.4611], ["O", "8d", 0.1256, 0.0639, 0.3459]], "relaxed_in": "r²SCAN", "starting_structure": "a calculated one from the Materials Project"}, "values": {"formation_energy_with_its_atom_put_in_its_element_eV": null, "element_as": null, "change_of_net_moment_muB": null}, "ground_state": {"method": "r²SCAN", "program": "dft", "energy_above_hull_meV_per_atom": 6, "magnetic_order": "none"}, "notes_on_the_results": {"notes": ["Its energy isn't settled. With the atom put back, the supercell doesn't return to the crystal's state, but stays 7.21 eV above it. In a supercell of 96 atoms that repeats every 11.3 Å, the calculation gave 9.79 eV for the vacancy, against tetragonal In (space group I4/mmm). Relaxed again without the vacancy, the supercell stays 7.21 eV above the undistorted crystal, so the vacancy is set against the undistorted one, with only 0.05 eV taken off for that. The cell's net moment changed by 1.00 μB. A lone vacancy's energy in this crystal may be very different, so nothing here counts as a value. A learned potential (PET-OMat) gave DFT its first guess. Seven further starting structures for DFT had a new bond between two of the vacancy's anions, or one anion moved into the empty site. Those gave no clearly lower form.", "The remaining notes are on the crystal's structure and ground state.", "The crystal lies 6 meV per atom above another structure of this formula, a measured one (COD 2310636) in space group Cmcm."]}, "run_times": {"this_property": ["The learned potential PET-OMat, relaxations of a supercell with a vacancy (95 atoms, 1 defect position): 2.2 min on 16 vCPUs (AMD EPYC).", "r²SCAN relaxation in a fixed cell, 19 runs (9 k-points): from 64 s (95 atoms, 7 steps) to 6.6 min (95 atoms, 21 steps) on 16 vCPUs, summing to 56 min.", "r²SCAN single point, 32 runs: from 38 s (95 atoms, 9 k-points, spin-polarised) to 3.8 min (95 atoms, 16 k-points, spin-polarised) on 16 vCPUs, summing to 52 min.", "r²SCAN single point, 2 runs (24 atoms): 21 s (36 k-points) and 27 s (64 k-points) on 4 vCPUs (Intel Xeon).", "Together these used 30 vCPU-hours.", "Its runs, timed or not, include those on the perfect crystal, but not any shared ones behind its element's energy."]}}